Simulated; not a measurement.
{"title": "Selective deposition: binding and first reactions of RuO₄ [ruthenium tetroxide] on α-cristobalite SiO₂(101) with 4.9 Cl per nm²", "notation": "A star marks what is bound to the surface.", "series": [{"series": "Selective deposition: RuO₄ [ruthenium tetroxide] on each surface", "what_changes": "the surface"}, {"series": "Selective deposition: each precursor on α-cristobalite SiO₂(101) with 4.9 Cl per nm²", "what_changes": "the precursor"}], "method": {"slab": "The slab was cut from the bulk crystal, with two sheets of tetrahedra. Its lowest layers are held at the bulk's places, and their cut bonds are capped with H. Its top was annealed with the learned potential PET-MAD-S 1.6, and r²SCAN+rVV10 then chose among several forms. For this record DFT relaxed all but the 40 held atoms of the slab's 104 (Si₃₂H₈O₅₆Cl₈), in a periodic cell of 12.86 by 12.86 Å at 99° (1.63 nm²) that is 25 Å high.", "dft": "Plane-wave PAW DFT, with a cutoff of 540 eV (around which the plane waves fade out), the Γ point alone, Gaussian smearing of 0.01 eV and a dipole correction. Each gas is one molecule in a box, at the same cutoff. Structures were converged on r²SCAN+rVV10's own forces, to 0.03 eV/Å unless a doubt says otherwise, by our optimiser, in which a learned potential only chooses the next point. Each energy is then a single point with a search for lower electronic states, magnetic ones included. The values in HSE06-D3(BJ), optB88-vdW, rev-vdW-DF2 and ωB97M-V are such single points on r²SCAN+rVV10's structures, and not those methods' own minima or saddles.", "search_for_poses": "Poses of the whole molecule were proposed by the learned potential PET-MAD-S 1.6.0 and another learned potential, from 208 starts and by brief heating. DFT relaxed 6 of the lowest. The bound state is the lowest that stayed whole, of those and of the reactions' own starts, and a lower one may exist.", "search_for_reactions": "The sorts of reaction were chosen by rule, from the molecule's groups and the face's sites. Each was searched with the potential PET-MAD (PET-MAD-S 1.6, learned from r²SCAN without spin), with D3(BJ) added, from many docked starts at a few sites of each kind and from the lowest poses, by climbing from half-made bonds and by driving them. A second search with a learned potential proposed further paths. DFT followed the likeliest paths of the likeliest sorts, going by their tops and by how firmly their products are held. A product is its own path's, and a lower one may lie at another site. A saddle has a negative curvature in DFT, and was followed down on both sides. No barrier was searched for between the gas, the bound state and a path's own start. A lower path, or another reaction altogether, may exist.", "warnings": "The optimiser's points go through the program's interface for dynamics, which can warn of a trajectory's energy whenever the search jumps to an unrelated structure. A real change of electronic state at a given structure shows against its single point, and is then listed as a doubt.", "states": "All of these are r²SCAN+rVV10's, unless a key names another method. An atom's number is its place in the cell, and a bonded neighbour is any atom within about 1.3 times the sum of the covalent radii, which at a saddle can be a mere contact. Energies count from the surface before the step, with any arriving gas far away. An imaginary wavenumber is from DFT's curvature along a direction that the optimiser's model gave, so its size is a lower limit. Atoms' moments are Hirshfeld's. A slab's gap and edges are those of the whole thin slab at its k-points, surface states and underside included, so they aren't the material's own. Where a molecule has no bound empty level, its LUMO is a state of its box. The dipole is the whole cell's, and is positive where its positive end is on top. Lists of vibrations hold the other atoms still, and so can give a smaller imaginary one. Positions are those of the molecule and the atoms that hold it, with the vacuum along +z."}, "known_errors": ["This method's transition states missed our check against measurements: r²SCAN+rVV10 put 18 of 19, mostly of small molecules on silicon and metals, lower against the gas than experiments do, and was off by 0.38 eV on average (76% of their mean size, or 3.7 decades in a rate at 250 °C), and rev-vdW-DF2 by 0.30 eV (59%). A second check judged r²SCAN+rVV10's mean errors by pass marks that we fixed beforehand. Its measurements are mostly of small molecules, and its desorptions mostly of weakly bound ones, near 200 K. The 55 free-energy barriers to desorption from metals were 22% off, mostly too high, which passes, but is no better than guessing one value for all (rev-vdW-DF2 was 30% off, mostly too low, and misses). Without Au and Ag r²SCAN+rVV10's error is 32%, which would miss. The 31 on bare oxides and graphite were 18% off, which passes (rev-vdW-DF2 was 29% off, and misses). The 20 prefactors of desorption were 1.5 decades off, mostly too high, which only just passes, but is no better than guessing one value for all. The 16 free-energy barriers to a first reaction on metals were 26% off, mostly too low, which misses (rev-vdW-DF2 was 26% off, mostly too low, and misses). The 14 free-energy barriers to a layer's decomposition on metals were 51% off, mostly too high, which misses, and is no better than guessing one value for all (rev-vdW-DF2 was 50% off, and misses). The worst was four times too high, in a perfect layer that left its fragments no free site, and 3 more layers gave no value. The 10 chances that a precursor reacts at a collision were 4.2 decades off, too high in 8, which misses, and is no better than guessing one value for all (rev-vdW-DF2 was 4.0 decades off, too high in 8, and misses). About half of those references are our estimates from the dose that saturates a face, whereas the calculation is for its best site. The 12 chances that H₂ or CH₄ reacts at a collision with a metal were 1.6 decades off, too high in 12, which passes (rev-vdW-DF2 was 1.0 decades off, too high in 10, and passes). The 43 full layers' densities were 27% off, which misses. On metals the outcome was right for 42 of 43 molecules that react on heating, and 18 of 27 that leave whole, which misses. Another 5 of its slowest cases hadn't ended. No rate was checked for a precursor of Mo, Ru or Hf, on a native oxide, or for any precursor on a layer.", "In r²SCAN+rVV10, 39 bound states moved by 0.02 eV on average (1% of the binding), and by 0.2 eV at most. The tops of 34 fastest reactions moved by 0.11 eV (11% of the barrier): four were lower by 0.1 to 0.5 eV, and three were higher, the worst by 0.8 and 1.2 eV. Once a slower reaction's top fell by 0.5 eV, which made it the fastest. Both searches share their potentials and their rules for sites, so they can miss the same path.", "Outside the rates, energies are electronic ones, extrapolated to no smearing, with no zero-point, thermal or entropy terms and no spin–orbit coupling. They hold for this slab and coverage, and the slab's size wasn't varied for this case.", "The face is one ideal slab, without steps, defects or impurities other than any that its description names, and it carries one such molecule in each cell.", "These are calculated steps on ideal slabs, and no forecast of whether or where a film grows, even where the methods agree. A rule that we built on such steps called 22 of 50 published cases of selective deposition rightly (44%), where always saying “no selectivity” gets 25."], "binding": {"value": {"quantity": "adsorption energy, which is negative where it binds. With its sign turned it's the barrier to desorption, if none lies in the way of adsorption", "eV": {"r²SCAN+rVV10": -0.4, "HSE06-D3(BJ)": -0.43, "optB88-vdW": -0.43, "rev-vdW-DF2": -0.28, "ωB97M-V": -0.39}, "agreement": "The slab's 5 methods with dispersion agree on the sign, and span 0.15 eV, or 37% of r²SCAN+rVV10's value."}, "relaxed_poses_above_the_lowest_in_r²SCAN+rVV10_eV": "0.00, 0.00, 0.02, 0.03, 0.59 (it reacted), 0.59 (it reacted). These are the relaxations' own energies, before any search for a lower magnetic state.", "held_by": "no bond or hydrogen bond, going by distances", "shortest_distances_Å": {"its O to the face's Si": 3.14}, "states": {"the surface alone": {"bonded_neighbours_Å": {"Si81": "O85 1.61, O78 1.61, O57 1.62, Cl101 2.01", "Cl99": "Si75 2.02"}, "bader_charges_e": {"Si81": 3.3, "Cl99": -0.78}, "gap_eV": {"r²SCAN+rVV10": 6.78, "HSE06-D3(BJ)": 7.74}, "band_edges_from_the_vacuum_eV": {"r²SCAN+rVV10": {"highest_filled": -8.57, "lowest_empty": -1.79}, "HSE06-D3(BJ)": {"highest_filled": -9.26, "lowest_empty": -1.52}}, "dipole_e_Å": -0.64}, "the free molecule": {"bonded_neighbours_Å": {"Ru105": "O109 1.68, O106 1.68, O108 1.68, O107 1.68", "O107": "Ru105 1.68"}, "bader_charges_e": {"Ru105": 2.42, "O107": -0.61}, "homo_lumo_gap_eV": {"r²SCAN+rVV10": 3.5, "HSE06-D3(BJ)": 4.49}}, "the bound molecule": {"bonded_neighbours_Å": {"Si81": "O85 1.61, O78 1.61, O57 1.62, Cl101 2.02", "Cl99": "Si75 2.03", "Ru105": "O109 1.68, O108 1.68, O106 1.68, O107 1.69", "O107": "Ru105 1.69"}, "bader_charges_e": {"Si81": 3.3, "Cl99": -0.78, "Ru105": 2.42, "O107": -0.64, "sum over the atoms from the gas": -0.03}, "gap_eV": {"r²SCAN+rVV10": 2.85, "HSE06-D3(BJ)": 3.74}, "dipole_e_Å": -0.67}}, "vibrations": {"method": "r²SCAN+rVV10, harmonic, with imaginary wavenumbers written as negative", "moving_atoms": "O4Ru", "zero_point_energy_less_the_reactants_eV": 0.02, "wavenumbers_per_cm": [984, 984, 979, 962, 361, 360, 354, 338, 335, 83, 62, 45, 37, 31, 16]}, "positions_Å": "O57 5.40 11.04 11.79; Si75 6.76 16.84 12.31; O78 3.98 13.13 12.36; Si81 5.25 12.27 12.84; O85 6.59 13.16 12.84; Cl99 6.75 17.55 14.21; Cl101 4.97 11.59 14.71; Ru105 4.57 15.39 16.14; O106 3.68 16.81 16.08; O107 4.89 14.86 14.57; O108 6.02 15.66 16.95; O109 3.70 14.20 16.96"}, "reactions": [{"sort": "insertion of its Ru=O into the face's bond to Cl", "equation": "Cl* + RuO₄ → RuO₄Cl*, bound by one of its O in the place of that Cl", "reacting_bonds": {"where_the_path's_search_began": "at a Cl atom bonded to one Si", "bonds_to_form": ["Ru105–Cl104", "O106–Si84"], "bonds_to_break": ["Cl104–Si84"]}, "outcome": "One saddle was found on the path.", "clusters": "A value “on a cluster” is the slab's in ωB97M-V, plus the named method's less ωB97M-V's on H3ClO7RuSi, which is cut from each structure around the reacting atoms, with H on its 3 cut bonds. A gas is its own cluster. Those runs are the DFT code's, all-electron and scalar-relativistic, with the functionals in x2c-TZVPPall with added diffuse functions, and with no counterpoise correction. CCSD(T) is on restricted Hartree–Fock orbitals, with a frozen core and frozen natural orbitals, in x2c-TZVPPall, and MP2 adds the step to x2c-QZVPPall with diffuse functions, without extrapolating. Whatever the cluster leaves out, such as most of a molecule's binding by dispersion, stays the hybrid's. As a test of the cut, the change from r²SCAN+rVV10 to ωB97M-V in the barrier differs by 0.08 eV between cluster and slab, or 6% of that value.", "values": [{"quantity": "barrier, from the bound molecule to the highest saddle", "eV": {"r²SCAN+rVV10": 1.33, "HSE06-D3(BJ)": 1.48, "optB88-vdW": 1.34, "rev-vdW-DF2": 1.3, "ωB97M-V": 1.54}, "agreement": "The slab's 5 methods with dispersion span 0.24 eV, or 18% of r²SCAN+rVV10's value."}, {"quantity": "energy of the highest saddle, from the reactants apart", "eV": {"r²SCAN+rVV10": 0.93, "HSE06-D3(BJ)": 1.05, "optB88-vdW": 0.91, "rev-vdW-DF2": 1.02, "ωB97M-V": 1.14}, "agreement": "The slab's 5 methods with dispersion agree on the sign, and span 0.23 eV, or 25% of r²SCAN+rVV10's value."}, {"quantity": "reaction energy with all the products on the surface, from the reactants apart", "eV": {"r²SCAN+rVV10": 0.22, "HSE06-D3(BJ)": 0.3, "optB88-vdW": 0.15, "rev-vdW-DF2": 0.31, "ωB97M-V": 0.39}, "agreement": "The slab's 5 methods with dispersion agree on the sign, and span 0.24 eV, or 109% of r²SCAN+rVV10's value."}], "notes": ["In the potential, 2 of the 36 paths that were found reached the product with no saddle.", "CCSD(T) on a cluster gave no energy for the arriving gas, the saddle and the path's end. Its T₁ diagnostic of 0.031 is too large for one reference to be trusted.", "In ωB97M-V the atoms' moments differ much from r²SCAN+rVV10's in the path's end."], "states": [{"state": "the path's start", "is": "a minimum", "energy_eV": -0.38, "lengths_Å": {"Ru105–Cl104": 4.05, "O106–Si84": 3.74, "Cl104–Si84": 2.02}, "bonded_neighbours_Å": {"Si84": "O88 1.61, O79 1.61, O60 1.62, Cl104 2.02", "Cl104": "Si84 2.02", "Ru105": "O108 1.68, O107 1.68, O109 1.68, O106 1.69", "O106": "Ru105 1.69"}, "bader_charges_e": {"Si84": 3.3, "Cl104": -0.77, "Ru105": 2.42, "O106": -0.64, "sum over the atoms from the gas": -0.03}, "gap_eV": {"r²SCAN+rVV10": 2.86, "HSE06-D3(BJ)": 3.74}, "dipole_e_Å": -0.67}, {"state": "the saddle", "is": "a saddle", "energy_eV": 0.93, "lengths_Å": {"Ru105–Cl104": 2.76, "O106–Si84": 1.91, "Cl104–Si84": 2.22}, "angles_deg": {"Si84–Cl104–Ru105": 83, "Cl104–Si84–O106": 80}, "imaginary_wavenumber_per_cm": 59, "bonded_neighbours_Å": {"Si84": "O88 1.62, O79 1.64, O60 1.66, O106 1.91, Cl104 2.22", "Cl104": "Si84 2.22, Ru105 2.76", "Ru105": "O107 1.67, O108 1.68, O109 1.68, O106 1.77, Cl104 2.76", "O106": "Ru105 1.77, Si84 1.91"}, "bader_charges_e": {"Si84": 3.3, "Cl104": -0.67, "Ru105": 2.41, "O106": -0.95, "sum over the atoms from the gas": -0.16}, "gap_eV": {"r²SCAN+rVV10": 1.37, "HSE06-D3(BJ)": 2.17}, "dipole_e_Å": -0.35}, {"state": "the path's end", "is": "a minimum", "energy_eV": 0.22, "lengths_Å": {"Ru105–Cl104": 2.35, "O106–Si84": 1.62, "Cl104–Si84": 3.19}, "bonded_neighbours_Å": {"Si84": "O79 1.61, O88 1.61, O106 1.62, O60 1.62", "Cl104": "Ru105 2.35", "Ru105": "O108 1.68, O109 1.68, O107 1.69, O106 1.93, Cl104 2.35", "O106": "Si84 1.62, Ru105 1.93"}, "bader_charges_e": {"Si84": 3.36, "Cl104": -0.35, "Ru105": 2.36, "O106": -1.28, "sum over the atoms from the gas": -0.51}, "gap_eV": {"r²SCAN+rVV10": 1.69, "HSE06-D3(BJ)": 2.62}, "dipole_e_Å": -0.57}], "vibrations_at_its_top": {"method": "r²SCAN+rVV10, harmonic, with imaginary wavenumbers written as negative", "moving_atoms": "ClO6RuSi", "zero_point_energy_less_the_reactants_eV": 0.01, "wavenumbers_per_cm": [1068, 991, 984, 976, 966, 813, 664, 569, 511, 452, 390, 372, 359, 353, 344, 308, 287, 266, 234, 175, 160, 124, 105, 76, 50, -52]}, "positions_Å": {"the saddle": "O60 0.03 4.69 11.92; O79 -1.24 6.77 12.21; Si84 -0.05 5.96 13.00; O88 1.33 6.80 12.88; Cl104 -0.90 6.80 14.87; Ru105 0.41 4.65 16.02; O106 0.59 4.67 14.27; O107 1.13 5.92 16.83; O108 -1.16 4.38 16.55; O109 1.27 3.28 16.46", "the path's end": "O60 -0.02 4.73 11.72; O79 -1.45 6.81 12.36; Si84 -0.17 5.92 12.81; O88 1.16 6.83 12.83; Cl104 -0.57 7.61 15.48; Ru105 -0.15 5.40 16.14; O106 -0.40 5.20 14.24; O107 -0.05 6.20 17.62; O108 -1.37 4.29 16.43; O109 1.37 4.69 16.04"}}, {"sort": "addition of its Ru=O across a bond of the face's Si", "equation": "RuO₄ → RuO₄, which only trades O with the face, and is left with no bond to it", "reacting_bonds": {"where_the_path's_search_began": "with the molecule's Ru brought to an O atom bonded to two Si, and its O to a Si atom bonded to four O, across the bond between those", "bonds_to_form": ["Ru105–O85", "O107–Si61"], "bonds_to_break": ["O85–Si61"]}, "outcome": "One saddle was found on the path.", "doubts": ["Some of these results are doubtful; see the notes after them."], "values": [{"quantity": "barrier, from the bound molecule to the highest saddle", "eV": {"HSE06-D3(BJ)": 2.91, "rev-vdW-DF2": 2.74, "ωB97M-V": 2.84}}, {"quantity": "energy of the highest saddle, from the reactants apart", "eV": {"HSE06-D3(BJ)": 2.47, "optB88-vdW": 2.3, "rev-vdW-DF2": 2.46, "ωB97M-V": 2.45}}, {"quantity": "reaction energy with all the products on the surface, from the reactants apart", "eV": {"r²SCAN+rVV10": -0.35, "HSE06-D3(BJ)": -0.39, "optB88-vdW": -0.39, "rev-vdW-DF2": -0.25, "ωB97M-V": -0.35}, "agreement": "The slab's 5 methods with dispersion agree on the sign, and span 0.14 eV, or 40% of r²SCAN+rVV10's value."}], "notes": ["HSE06-D3(BJ)'s values are less sure, since the program warned of the saddle (dispersion reference change).", "In HSE06-D3(BJ) the atoms' moments differ much from r²SCAN+rVV10's in the saddle.", "In ωB97M-V the atoms' moments differ much from r²SCAN+rVV10's in the saddle."], "states": [{"state": "the saddle", "is": "a saddle", "lengths_Å": {"Ru105–O85": 2.04, "O107–Si61": 1.67, "O85–Si61": 2.55}, "angles_deg": {"Si61–O85–Ru105": 90, "O85–Si61–O107": 62}, "imaginary_wavenumber_per_cm": 71, "bonded_neighbours_Å": {"Si61": "O65 1.62, O45 1.64, O72 1.65, O107 1.67", "O85": "Si81 1.60, Ru105 2.04", "Ru105": "O108 1.68, O109 1.68, O106 1.69, O107 1.87, O85 2.04", "O107": "Si61 1.67, Ru105 1.87"}, "bader_charges_e": {"Si61": 3.33, "O85": -1.4, "Ru105": 2.47, "O107": -1.2, "sum over the atoms from the gas": -0.33}, "gap_eV": {"r²SCAN+rVV10": 1.5, "HSE06-D3(BJ)": 2.39}, "dipole_e_Å": -0.46}, {"state": "the path's end", "is": "a minimum", "energy_eV": -0.35, "lengths_Å": {"Ru105–O85": 1.69, "O107–Si61": 1.61, "O85–Si61": 3.83}, "bonded_neighbours_Å": {"Si61": "O107 1.61, O65 1.61, O45 1.62, O72 1.62", "O85": "Ru105 1.69", "Ru105": "O109 1.68, O108 1.68, O106 1.68, O85 1.69", "O107": "Si81 1.61, Si61 1.61"}, "bader_charges_e": {"Si61": 3.36, "O85": -0.63, "Ru105": 2.42, "O107": -1.67, "sum over the atoms from the gas": -1.08}, "gap_eV": {"r²SCAN+rVV10": 2.86, "HSE06-D3(BJ)": 3.74}, "dipole_e_Å": -0.66, "other_bonds_since_the_reactants": "Si81–O107 formed, and Si81–O85 and Ru105–O107 parted"}], "notes_on_the_results": {"doubts": ["Its product is a neutral RuO₄ with no bond to the face, which could desorb. That wasn't calculated, so its rate isn't that of anything's staying, and leaves out any escape before that product falls back.", "By the path's end, Si81–O107 formed, and Si81–O85 and Ru105–O107 parted too. The energies include that."]}}, {"sort": "scission of its Ru–O bond", "equation": "RuO₄ → RuO₄, which only trades O with the face, and is left with no bond to it", "reacting_bonds": {"where_the_path's_search_began": "with the molecule's Ru brought to an O atom bonded to two Si, and its O to a Si atom bonded to four O, across the bond between those", "bonds_to_form": ["Ru105–O85", "O107–Si61"], "bonds_to_break": ["Ru105–O107", "O85–Si61"]}, "outcome": "One saddle was found on the path.", "doubts": ["Some of these results are doubtful; see the notes after them."], "values": [{"quantity": "barrier, from the bound molecule to the highest saddle", "eV": {"HSE06-D3(BJ)": 2.91, "rev-vdW-DF2": 2.74, "ωB97M-V": 2.84}}, {"quantity": "energy of the highest saddle, from the reactants apart", "eV": {"HSE06-D3(BJ)": 2.47, "optB88-vdW": 2.3, "rev-vdW-DF2": 2.46, "ωB97M-V": 2.45}}, {"quantity": "reaction energy with all the products on the surface, from the reactants apart", "eV": {"r²SCAN+rVV10": -0.35, "HSE06-D3(BJ)": -0.39, "optB88-vdW": -0.39, "rev-vdW-DF2": -0.25, "ωB97M-V": -0.35}, "agreement": "The slab's 5 methods with dispersion agree on the sign, and span 0.14 eV, or 40% of r²SCAN+rVV10's value."}], "notes": ["HSE06-D3(BJ)'s values are less sure, since the program warned of the saddle (dispersion reference change).", "In HSE06-D3(BJ) the atoms' moments differ much from r²SCAN+rVV10's in the saddle.", "In ωB97M-V the atoms' moments differ much from r²SCAN+rVV10's in the saddle."], "states": [{"state": "the saddle", "is": "a saddle", "lengths_Å": {"Ru105–O85": 2.04, "O107–Si61": 1.67, "Ru105–O107": 1.87, "O85–Si61": 2.55}, "angles_deg": {"O107–Ru105–O85": 72, "Si61–O85–Ru105": 90, "Ru105–O107–Si61": 134, "O85–Si61–O107": 62}, "imaginary_wavenumber_per_cm": 72, "bonded_neighbours_Å": {"Si61": "O65 1.62, O45 1.64, O72 1.65, O107 1.67", "O85": "Si81 1.60, Ru105 2.04", "Ru105": "O108 1.68, O109 1.68, O106 1.69, O107 1.87, O85 2.04", "O107": "Si61 1.67, Ru105 1.87"}, "bader_charges_e": {"Si61": 3.33, "O85": -1.4, "Ru105": 2.47, "O107": -1.2, "sum over the atoms from the gas": -0.33}, "gap_eV": {"r²SCAN+rVV10": 1.5, "HSE06-D3(BJ)": 2.39}, "dipole_e_Å": -0.46}, {"state": "the path's end", "is": "a minimum", "energy_eV": -0.35, "lengths_Å": {"Ru105–O85": 1.69, "O107–Si61": 1.61, "Ru105–O107": 3.59, "O85–Si61": 3.87}, "bonded_neighbours_Å": {"Si61": "O107 1.61, O65 1.61, O45 1.62, O72 1.62", "O85": "Ru105 1.69", "Ru105": "O109 1.68, O108 1.68, O106 1.68, O85 1.69", "O107": "Si81 1.61, Si61 1.61"}, "bader_charges_e": {"Si61": 3.36, "O85": -0.62, "Ru105": 2.42, "O107": -1.68, "sum over the atoms from the gas": -1.09}, "gap_eV": {"r²SCAN+rVV10": 2.87, "HSE06-D3(BJ)": 3.75}, "dipole_e_Å": -0.67, "other_bonds_since_the_reactants": "Si81–O107 formed, and Si81–O85 parted"}], "notes_on_the_results": {"doubts": ["Its product is a neutral RuO₄ with no bond to the face, which could desorb. That wasn't calculated, so its rate isn't that of anything's staying, and leaves out any escape before that product falls back.", "By the path's end, Si81–O85 parted too. The energies include that.", "Another proposed path, which might be lower, came to nothing in DFT. The path has a hump, at which no saddle was found."]}}], "rates": {"about": "Rates are by transition-state theory, from each named method's energies on r²SCAN+rVV10's structures, with a value for each temperature. The spread is the range of the methods' logarithms. rev-vdW-DF2 and optB88-vdW are close kin, so their agreement shows little. Gases are ideal, with their translation, rigid rotation, symmetry number and spin. Calculated vibrations are r²SCAN+rVV10's harmonic ones, of the whole molecule and of the surface's light atoms that it engages. A small imaginary one counts as real, and any under 50 cm⁻¹ is raised to that. Estimated vibrations come from a rule of ours, which turns a gas's rigid motions into soft vibrations and is fitted to calculated ones, so their prefactors are only typical ones. On 919 calculated states, most of them outside that fit, it misses the free energy's thermal part by 12% on average (about 13-fold in a rate at 280 °C), and by far more with bulky ligands, so it's shifted to match a like calculated state where there is one. Every site is taken to cover 0.2 nm², to match the calculated one, to ignore its neighbours and to trap each molecule that strikes it while it's empty. Desorption follows from that by detailed balance. “At once” marks a constant over kT/h, about 10¹³ s⁻¹, where this theory fails and no spread is given. A reaction's rate is how fast an unreacted site is converted for good, if that were its only reaction. A product can fall back until its by-product leaves, or until a further step uses it up, which is assumed to take a second. Only the time that a site spends unreacted is counted, so a rate can exceed that step's. The rate includes the wait for a molecule, so it can't exceed the collisions, and methods that all reach that limit may still differ on the barrier. Tunnelling, other conformers and a weakly bound molecule's free gliding are left out, so the spread isn't the whole error. These are single steps on an ideal face, and not rates of growth.", "celsius": [150, 250, 350, 450], "gas_pressure_Pa": 10, "log10_collisions_with_a_site_per_second": [4.3, 4.3, 4.2, 4.2], "the_whole_molecule": {"vibrations": "calculated", "entropy_of_adsorption_J_per_mol_K_at_250_C_and_1_bar": -136, "desorption": {"log10_prefactor_per_second_at_250_C": 15.1, "arrhenius_activation_energy_eV_at_250_C": {"r²SCAN+rVV10": 0.29, "optB88-vdW": 0.32, "HSE06-D3(BJ)": 0.32, "ωB97M-V": 0.28}, "log10_rate_constant_per_second": {"r²SCAN+rVV10": [11.7, 12.4, 12.8, 13.1], "rev-vdW-DF2": ["at once", "at once", "at once", "at once"], "optB88-vdW": [11.3, 12.1, 12.6, 12.9], "HSE06-D3(BJ)": [11.3, 12.1, 12.5, 12.8], "ωB97M-V": [11.7, 12.4, 12.8, 13.1]}}, "log10_share_of_sites_taken_if_it_did_not_react": {"r²SCAN+rVV10": [-7.4, -8.1, -8.6, -8.9], "rev-vdW-DF2": [-8.8, -9.3, -9.6, -9.7], "optB88-vdW": [-7.0, -7.8, -8.3, -8.7], "HSE06-D3(BJ)": [-7.0, -7.8, -8.3, -8.7], "ωB97M-V": [-7.4, -8.2, -8.6, -8.9], "spread": [1.8, 1.5, 1.3, 1.0]}}, "reactions": [{"equation": "Cl* + RuO₄ → RuO₄Cl*, bound by one of its O in the place of that Cl", "note": "By r²SCAN+rVV10 at 150 °C its product mostly falls back, so its rate rests on the assumed further step, and would be higher if that is quicker.", "vibrations": "calculated", "over_its_transition_state_from_the_bound_molecule": {"log10_prefactor_per_second_at_250_C": 11.3, "arrhenius_activation_energy_eV_at_250_C": {"r²SCAN+rVV10": 1.32, "rev-vdW-DF2": 1.29, "optB88-vdW": 1.32, "HSE06-D3(BJ)": 1.47, "ωB97M-V": 1.52}, "log10_rate_constant_per_second": {"r²SCAN+rVV10": [-4.4, -1.4, 0.6, 2.1], "rev-vdW-DF2": [-4.0, -1.1, 0.9, 2.3], "optB88-vdW": [-4.5, -1.5, 0.6, 2.1], "HSE06-D3(BJ)": [-6.2, -2.9, -0.6, 1.1], "ωB97M-V": [-6.9, -3.4, -1.0, 0.7], "spread": [2.9, 2.3, 1.9, 1.6]}}, "log10_reverse_rate_constant_per_second": {"r²SCAN+rVV10": [4.0, 5.6, 6.7, 7.5], "rev-vdW-DF2": [4.0, 5.6, 6.7, 7.5], "optB88-vdW": [3.5, 5.2, 6.4, 7.2], "HSE06-D3(BJ)": [3.6, 5.3, 6.4, 7.2], "ωB97M-V": [3.5, 5.2, 6.4, 7.2], "spread": [0.5, 0.4, 0.3, 0.3]}, "log10_rate_of_first_reaching_its_product_per_site_per_second": {"r²SCAN+rVV10": [-11.8, -9.5, -8.0, -6.8], "rev-vdW-DF2": [-12.9, -10.4, -8.7, -7.4], "optB88-vdW": [-11.5, -9.3, -7.8, -6.6], "HSE06-D3(BJ)": [-13.2, -10.7, -8.9], "ωB97M-V": [-14.3, -11.6, -9.7, -8.3]}, "log10_rate_per_site_per_second_if_it_were_the_only_reaction": {"r²SCAN+rVV10": [-15.8, -15.1, -14.6, -14.3], "rev-vdW-DF2": [-16.9, -16.0, -15.4, -14.9], "optB88-vdW": [-15.0, -14.5, -14.1, -13.8], "HSE06-D3(BJ)": [-16.8, -15.9, -15.3], "ωB97M-V": [-17.9, -16.8, -16.0, -15.5]}}, {"equation": "RuO₄ → RuO₄, which only trades O with the face, and is left with no bond to it", "vibrations": "calculated and estimated", "over_its_transition_state_from_the_bound_molecule": {"log10_prefactor_per_second_at_250_C": 11.3, "log10_rate_constant_per_second": {"rev-vdW-DF2": [-21.2, -15.0, -10.8, -7.7], "optB88-vdW": [-21.1, -14.9, -10.7], "HSE06-D3(BJ)": [-23.2, -16.6, -12.1, -8.9], "ωB97M-V": [-22.4, -16.0, -11.6, -8.4]}}, "log10_rate_per_site_per_second_if_it_were_the_only_reaction": {"rev-vdW-DF2": [-30.0, -24.2, -20.3, -17.4], "optB88-vdW": [-28.1, -22.7, -19.0, -16.3], "HSE06-D3(BJ)": [-30.2, -24.4, -20.4, -17.5], "ωB97M-V": [-29.9, -24.1, -20.2, -17.4]}}, {"equation": "RuO₄ → RuO₄, which only trades O with the face, and is left with no bond to it", "vibrations": "calculated and estimated", "over_its_transition_state_from_the_bound_molecule": {"log10_prefactor_per_second_at_250_C": 11.3, "log10_rate_constant_per_second": {"rev-vdW-DF2": [-21.2, -15.0, -10.8, -7.7], "optB88-vdW": [-21.1, -14.9, -10.7], "HSE06-D3(BJ)": [-23.2, -16.6, -12.1, -8.9], "ωB97M-V": [-22.4, -16.0, -11.6, -8.4]}}, "log10_rate_per_site_per_second_if_it_were_the_only_reaction": {"rev-vdW-DF2": [-30.0, -24.2, -20.3, -17.4], "optB88-vdW": [-28.1, -22.7, -19.0, -16.3], "HSE06-D3(BJ)": [-30.2, -24.4, -20.4, -17.5], "ωB97M-V": [-29.9, -24.1, -20.2, -17.4]}}]}, "run_times": ["placing of the adsorbate's starts, by geometry alone: 3 s on 4 vCPUs (AMD EPYC).", "relaxations with a learned potential, and not DFT, 2 runs (109 atoms): 4 to 27 s each on one shared H100.", "anneals by molecular dynamics, and relaxations with a learned potential, and not DFT, 4 runs (109 atoms): 20 to 55 s each on one shared H100.", "search for poses with the learned potential PET-MAD-S 1.6.0 and D3 (109 atoms): 1,039 s on 16 vCPUs (Intel Xeon).", "r²SCAN+rVV10 relaxation, with the learned potential PET-MAD choosing the steps, 14 runs (104 to 109 atoms): 29 to 175 s each on 16 vCPUs (AMD EPYC, Intel Xeon).", "r²SCAN+rVV10 single point, with a search for lower electronic states, 18 runs (104 to 109 atoms): 69 to 291 s each on 16 vCPUs (AMD EPYC, Intel Xeon).", "r²SCAN+rVV10 relaxation of a molecule in the DFT code, with the learned potential PET-MAD choosing the steps (5 atoms): 27 s on 8 vCPUs (AMD EPYC).", "r²SCAN+rVV10 single point of a molecule in the DFT code, with a search for lower electronic states (5 atoms): 35 s on 8 vCPUs (AMD EPYC).", "search for the step's paths with the learned potential PET-MAD and D3(BJ), 3 runs (109 atoms): 3,680 to 6,201 s each on 16 vCPUs (AMD EPYC, Intel Xeon).", "first guesses at the step's saddles with the learned potential PET-MAD and D3(BJ), 3 runs (109 atoms): 266 to 380 s each on 16 vCPUs (AMD EPYC, Intel Xeon).", "searches for saddles and their ends with a learned potential, and not DFT, 9 runs (109 atoms): 7 to 158 s each on one shared H100.", "turning groups about their bonds, with no energies, 3 runs: 2 s each on 4 vCPUs (AMD EPYC, Intel Xeon).", "checks of the proposed structures with the learned potential PET-MAD and D3(BJ), 3 runs (109 atoms): 61 to 156 s each on 8 vCPUs (AMD EPYC, Intel Xeon).", "r²SCAN+rVV10 search for saddles and their ends in the DFT code, with the learned potential PET-MAD choosing the steps, 3 runs (109 atoms): 1,633 to 3,130 s each on 32 vCPUs (Intel Xeon).", "rev-vdW-DF2 single point of a molecule in the DFT code, with a search for lower electronic states (5 atoms): 14 s on 8 vCPUs (AMD EPYC).", "optB88-vdW single point of a molecule in the DFT code, with a search for lower electronic states (5 atoms): 13 s on 8 vCPUs (AMD EPYC).", "HSE06-D3(BJ) single point of a molecule in the DFT code, with a search for lower electronic states (5 atoms): 16 s on 8 vCPUs (AMD EPYC).", "ωB97M-V single point of a molecule in the DFT code, with a search for lower electronic states (5 atoms): 36 s on 8 vCPUs (AMD EPYC).", "rev-vdW-DF2 single point, with a search for lower electronic states, 2 runs (104 to 109 atoms): 74 to 141 s each on 16 vCPUs (AMD EPYC, Intel Xeon).", "optB88-vdW single point, with a search for lower electronic states, 2 runs (104 to 109 atoms): 37 to 120 s each on 16 vCPUs (AMD EPYC, Intel Xeon).", "HSE06-D3(BJ) single point, with a search for lower electronic states, 2 runs (104 to 109 atoms): 442 to 512 s each on 16 vCPUs (Intel Xeon).", "ωB97M-V single point, with a search for lower electronic states, 2 runs (104 to 109 atoms): 475 to 713 s each on 16 vCPUs (AMD EPYC, Intel Xeon).", "rev-vdW-DF2 single points on 3 structures in the DFT code, with a search for lower electronic states, 3 runs (109 atoms): 165 to 398 s each on 16 vCPUs (AMD EPYC, Intel Xeon).", "optB88-vdW single points on 3 structures in the DFT code, with a search for lower electronic states, 3 runs (109 atoms): 331 to 396 s each on 16 vCPUs (Intel Xeon).", "HSE06-D3(BJ) single points on 3 structures in the DFT code, with a search for lower electronic states, 3 runs (109 atoms): 853 to 1,780 s each on 16 vCPUs (AMD EPYC).", "ωB97M-V single points on 3 structures in the DFT code, with a search for lower electronic states, 3 runs (109 atoms): 4,184 to 7,519 s each on 16 vCPUs (AMD EPYC, Intel Xeon).", "r²SCAN+rVV10 force constants by finite differences in the DFT code, 5 runs (104 to 109 atoms): 277 to 1,590 s each on 16 vCPUs (AMD EPYC, Intel Xeon).", "r²SCAN+rVV10 force constants by finite differences in the DFT code (5 atoms): 96 s on 8 vCPUs (AMD EPYC).", "single points of a molecule or a capped cluster in HSE06-D3(BJ), ωB97M-V, r²SCAN+rVV10, in a triple-zeta basis, in the DFT code, 4 runs (5 to 13 atoms): 8 to 26 s each on 8 vCPUs (Intel Xeon).", "CCSD(T) of a molecule or a capped cluster in a triple-zeta basis, with MP2 in a quadruple-zeta one, in the DFT code, 2 runs (5 to 8 atoms): 32 to 342 s each on 8 vCPUs (Intel Xeon).", "CCSD(T) of a molecule or a capped cluster in a triple-zeta basis, with MP2 in a quadruple-zeta one, in the DFT code, 2 runs (13 atoms): 242 to 834 s each on 32 vCPUs (AMD EPYC)."]}